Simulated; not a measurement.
{"formula": "KFe(SO4)2·H2O", "space_group": "P2_1/m", "property": "electric field gradients and quadrupole couplings", "method": {"name": "r²SCAN+U (U = 2.5 eV on Fe)", "program": "dft", "known_error": "In our tests on 74 crystals, none a known magnet or with a U, 83 quadrupole couplings lay typically 10% from the measured ones, but small ones can be far off, and in four salts with nearly degenerate d orbitals Fe's Mössbauer splittings were mostly 1.6 to 3 times too large."}, "notes": ["The gradients are for atoms at rest. Vzz is the tensor's principal value of largest size. A coupling is the size of eQVzz/h, for the isotope's tabulated quadrupole moment Q (Stone, IAEA, INDC(NDS)-0833, 2021). A site's number counts its element's sites in the structure's order.", "The gradients are those of the magnetic state, whose order, uneven filling of the orbitals or slight distortion can give a site a gradient or an asymmetry that the structure's symmetry forbids. Where it makes a site's atoms differ, the largest is given. An NQR line leaves out the hyperfine field of that order, which would split it.", "Our tests had no ²H. Where water or a CH₃, NH₃ or NH₄ group turns, a measured coupling is an average, and can be far smaller.", "The remaining notes are on the crystal's structure and ground state.", "In our tests on oxides, the gap in r²SCAN with a U missed measured ones by 0.5 eV on average, and was about as often too wide as too narrow.", "r²SCAN+U can choose the wrong magnetic order, or give one to a crystal that really has none."], "values": {"sites": {"K": {"Vzz_1e21_V_per_m2": -1.05, "asymmetry": 0.11, "Vzz_axis": "at 30° to its shortest bond (to O)", "isotope": "39K", "quadrupole_coupling_size_MHz": 1.53, "highest_NQR_line_MHz": 0.769}, "Fe": {"Vzz_1e21_V_per_m2": 1.37, "asymmetry": 0.3}, "H": {"Vzz_1e21_V_per_m2": 3.62, "asymmetry": 0.1, "isotope": "2H", "quadrupole_coupling_size_MHz": 0.25, "highest_NQR_line_MHz": 0.194}, "S1": {"Vzz_1e21_V_per_m2": -3.72, "asymmetry": 0.62, "isotope": "33S", "quadrupole_coupling_size_MHz": 6.25, "highest_NQR_line_MHz": 3.32}, "S2": {"Vzz_1e21_V_per_m2": -2.8, "asymmetry": 0.2, "isotope": "33S", "quadrupole_coupling_size_MHz": 4.7, "highest_NQR_line_MHz": 2.37}, "O1": {"Vzz_1e21_V_per_m2": 13.1, "asymmetry": 0.18, "isotope": "17O", "quadrupole_coupling_size_MHz": 8.08, "highest_NQR_line_MHz": 2.41}, "O2": {"Vzz_1e21_V_per_m2": 14.5, "asymmetry": 0.16, "isotope": "17O", "quadrupole_coupling_size_MHz": 8.98, "highest_NQR_line_MHz": 2.68}, "O3": {"Vzz_1e21_V_per_m2": -13.3, "asymmetry": 0.75, "isotope": "17O", "quadrupole_coupling_size_MHz": 8.22, "highest_NQR_line_MHz": 2.27}, "O4": {"Vzz_1e21_V_per_m2": 12.7, "asymmetry": 0.01, "isotope": "17O", "quadrupole_coupling_size_MHz": 7.89, "highest_NQR_line_MHz": 2.37}, "O5": {"Vzz_1e21_V_per_m2": 12.8, "asymmetry": 0.04, "isotope": "17O", "quadrupole_coupling_size_MHz": 7.9, "highest_NQR_line_MHz": 2.37}, "O6": {"Vzz_1e21_V_per_m2": 14.3, "asymmetry": 0.17, "isotope": "17O", "quadrupole_coupling_size_MHz": 8.85, "highest_NQR_line_MHz": 2.64}, "O7": {"Vzz_1e21_V_per_m2": 14.1, "asymmetry": 0.21, "isotope": "17O", "quadrupole_coupling_size_MHz": 8.72, "highest_NQR_line_MHz": 2.59}}}, "structure": {"cell": {"a": 7.928, "b": 5.149, "c": 9.082, "beta": 102.76}, "sites": [["K", "2e", 0.0758, 0.25, 0.2151], ["Fe", "2e", 0.5892, 0.25, 0.2255], ["H", "4f", 0.3279, 0.596, 0.5001], ["S", "2e", 0.163, 0.25, 0.6553], ["S", "2e", 0.6567, 0.25, 0.8819], ["O", "2e", 0.2402, 0.25, 0.5226], ["O", "2e", 0.5604, 0.25, 0.0042], ["O", "2e", 0.6096, 0.25, 0.4542], ["O", "2e", 0.8426, 0.25, 0.9362], ["O", "2e", 0.9757, 0.25, 0.6216], ["O", "4f", 0.226, 0.0164, 0.7519], ["O", "4f", 0.3973, 0.5158, 0.2142]], "relaxed_in": "r²SCAN+U (U = 2.5 eV on Fe)", "starting_structure": "a measured one from the Crystallography Open Database"}, "ground_state": {"method": "r²SCAN+U", "program": "dft", "energy_above_hull_meV_per_atom": 0, "magnetic_order": "antiferromagnetic"}, "run_times": {"this_property": ["r²SCAN+U single point with electric field gradients (60 atoms, 60 k-points, spin-polarised): 81 s on 16 vCPUs (AMD EPYC)."]}}